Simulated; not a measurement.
{"formula": "VCrPd14", "space_group": "P4/mmm", "property": "relaxed structure and formation energy", "method": {"name": "r²SCAN", "program": "dft", "known_error": "On magnetic metals in our tests, it missed measured formation enthalpies by 0.08 eV per atom and volumes by 2% on average. Its competing phases and elements may have used any of our builds. Put on one zero, their energies agreed within 0.13 meV per atom in nine of ten, but about one magnetic run in fifty ended in another state."}, "notes": ["A learned potential took the relaxation's first steps, and DFT finished it. No distortion of lower symmetry was looked for, except any that an order of spins or orbitals brings, so the crystal may be unstable against one.", "The hull is built from a list of measured and predicted phases of these elements, in the same method. Most of those were relaxed by a learned potential and then loosely by DFT, which in a few left the potential's cell as it was.", "In our tests the cohesive energies of 22 transition metals missed by 0.4 eV per atom on average, and a compound carries its elements' errors in proportion.", "The states at the Fermi level are averaged over about 0.1 eV.", "A label such as Pd1 counts that element's sites, in the structure's order.", "The formation energy is relative to bcc V, antiferromagnetic bcc Cr and fcc Pd (ferromagnetic in r²SCAN, unlike the real metal; the moments lower that metal by about 10 meV per Pd atom).", "Our list of phases has no other structure of this formula, so none was compared.", "r²SCAN puts the magnetic metals Cr, Fe and Co too low in energy beside many of their compounds, so one that has been made can seem unstable, most of all where that element is among its competing phases. In our tests, the formation energies of CoSb, Co₂P, Zr₂Co, HfCo₂, FeGe, FeSi and Cr₃Si lay about 0.1 to 0.2 eV per atom above measured ones, but those of Pt's alloys with Cr or Fe (CrPt₃, FePt, FePt₃ and Fe₃Pt) lay about as far below.", "r²SCAN can give a metal moments that are too large, or that the real one lacks, and can choose the wrong order."], "values": {"formation_energy_eV_per_atom": -0.129, "energy_above_hull_meV_per_atom": 11, "cohesive_energy_eV_per_atom": 4.23, "band_gap_eV": 0.0, "states_at_fermi_level_per_eV_per_atom": 1.23, "unenhanced_sommerfeld_coefficient_mJ_per_K2_per_mol_of_atoms": 2.9, "density_g_per_cm3": 11.22, "volume_Å3_per_atom": 14.74, "magnetic_order": "antiferromagnetic", "kind_of_order_is_decided_in_this_method": true, "net_moment_μB_per_formula_unit": 0.0, "dimensions_of_bonding": 3, "is_polar": false, "nearest_neighbours_Å": {"Pd–Pd": 2.71, "V–Pd": 2.71, "Cr–Pd": 2.72}, "neighbours": {"V": "12 Pd (8 at 2.71 and 4 at 2.75 Å) [cuboctahedron]", "Cr": "12 Pd (8 at 2.72 and 4 at 2.75 Å) [cuboctahedron]", "Pd1, Pd2 and Pd3": "12 Pd at 2.75 to 2.80 Å [cuboctahedron]", "Pd4": "8 Pd at 2.71 Å, 2 V at 2.75 Å and 2 Cr at 2.75 Å [cuboctahedron]", "Pd5": "1 V at 2.71 Å, 10 Pd at 2.71 to 2.80 Å and 1 Cr at 2.72 Å [cuboctahedron]"}, "shortest_distances_of_other_pairs_Å": {"V–Cr": 3.88}, "lowest_mixture_of_other_formulas": [{"formula": "VPd8", "space_group": "I4/mmm", "share_of_atoms": 0.562, "formation_energy_eV_per_atom": -0.173, "structure_is_by_analogy": true}, {"formula": "CrPd8", "space_group": "I4/mmm", "share_of_atoms": 0.338, "formation_energy_eV_per_atom": -0.078, "structure_is_from": "OQMD"}, {"formula": "CrPd3", "space_group": "Pm-3m", "share_of_atoms": 0.1, "formation_energy_eV_per_atom": -0.161, "structure_is_from": "the Materials Project"}], "energy_above_that_mixture_meV_per_atom": 11}, "structure": {"cell": {"a": 5.493, "c": 7.817}, "sites": [["V", "1a", 0, 0, 0], ["Cr", "1c", 0.5, 0.5, 0], ["Pd", "1b", 0, 0, 0.5], ["Pd", "1d", 0.5, 0.5, 0.5], ["Pd", "2e", 0, 0.5, 0.5], ["Pd", "2f", 0, 0.5, 0], ["Pd", "8r", 0.2486, 0.2486, 0.2425]], "relaxed_in": "r²SCAN", "before_relaxation": {"source": "a calculated one from the Alexandria database", "space_group": "P4/mmm", "cell": {"a": 5.554, "c": 7.824}, "sites": [["V", "1a", 0, 0, 0], ["Cr", "1c", 0.5, 0.5, 0], ["Pd", "1b", 0, 0, 0.5], ["Pd", "1d", 0.5, 0.5, 0.5], ["Pd", "2e", 0, 0.5, 0.5], ["Pd", "2f", 0, 0.5, 0], ["Pd", "8r", 0.2488, 0.2488, 0.2412]]}}, "run_times": {"relaxation_and_ground_state": ["The learned potential PET-OMat, first guess at the structure, which DFT may not use (16 atoms): 8 s on 4 vCPUs (AMD EPYC).", "r²SCAN single point (16 atoms, 36 k-points, spin-polarised): 3.1 min on 4 vCPUs (AMD EPYC).", "r²SCAN relaxation (16 atoms, 150 k-points, spin-polarised, 5 steps): 31 s on 16 vCPUs (Intel Xeon).", "r²SCAN single point, 4 runs (16 atoms, spin-polarised, light settings): from 20 s (150 k-points) to 51 s (200 k-points) on 4 vCPUs, summing to 2.8 min.", "r²SCAN single point, 10 runs (spin-polarised): from 15 s (32 atoms, 100 k-points, light settings) to 1.8 min (32 atoms, 128 k-points, light settings) on 16 vCPUs, summing to 8.8 min.", "r²SCAN single point with band energies (32 atoms, 432 k-points, bands at 69 k-points, spin-polarised): 91 s on 16 vCPUs (AMD EPYC).", "Together these used 3.3 vCPU-hours."]}}